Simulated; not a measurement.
{"formula": "Ta4CoAs", "space_group": "P4/mcc", "property": "plasma frequency and Fermi velocity", "method": {"name": "r²SCAN", "program": "The DFT code and BoltzTraP2 26.3.1", "known_error": "In our tests on 28 metals, its plasma frequencies missed the measured ones by 13% in the median and were mostly too high, most of all in the magnets Fe and FeSn, at 1.7 and 2.6 times the measured."}, "notes": ["BoltzTraP2 interpolated the bands from 1716 irreducible k-points. The sums over the Fermi surface are at 300 K, without spin–orbit coupling. The plasma frequency is Drude's, unscreened. All electrons are taken to have one mean free path λ, which isn't calculated. Correlations that make electrons heavier are left out.", "The remaining notes are on the crystal's structure and ground state.", "r²SCAN puts the magnetic metals Cr, Fe and Co too low in energy beside many of their compounds, so one that has been made can seem unstable, most of all where that element is among its competing phases."], "structure": {"cell": {"a": 6.194, "c": 5.041}, "sites": [["Ta", "8m", 0.1472, 0.3277, 0], ["Co", "2a", 0, 0, 0.25], ["As", "2c", 0.5, 0.5, 0.25]], "relaxed_in": "r²SCAN", "starting_structure": "a calculated one from the Alexandria database"}, "values": {"plasma_frequency_eV": 2.02, "rms_fermi_velocity_1e5_m_per_s": 2.63, "resistivity_times_mean_free_path_1e-16_ohm_m2": 34.4, "lowest_plasma_frequency_eV": 1.85, "highest_plasma_frequency_eV": 2.31, "resistivity_times_mean_free_path_along_best_axis_1e-16_ohm_m2": 28.8, "resistivity_times_mean_free_path_along_worst_axis_1e-16_ohm_m2": 38.1}, "ground_state": {"method": "r²SCAN", "program": "dft", "energy_above_hull_meV_per_atom": 74, "magnetic_order": "none"}, "notes_on_the_results": {"notes": ["The plasma frequency is 1.85 eV in the ab plane and 2.31 along c, with a root mean square of 2.02. On their own k-mesh, these sums have 0.36 states per eV and atom at the Fermi level.", "The resistivity times λ is 38.1 × 10⁻¹⁶ Ω m² in the ab plane and 28.8 along c, with a harmonic mean of 34.4.", "The remaining notes are on the crystal's structure and ground state.", "The crystal lies 74 meV per atom above another structure of this formula, one built by analogy with a form of Ta₄CoSi, in space group I422."]}, "run_times": {"this_property": ["r²SCAN single point with band energies (12 atoms, 250 k-points, bands at 54 k-points): 37 s on 4 vCPUs (Intel Xeon).", "r²SCAN single point with band energies, 9 runs (12 atoms, 250 k-points): from 10 s (bands at 120 k-points) to 29 s (bands at 858 k-points) on 16 vCPUs (AMD EPYC), summing to 2.6 min.", "BoltzTraP2, band interpolation and Boltzmann transport, 5 runs (12 atoms, 8 bands): from 3 s (54 irreducible k-points) to 20 s (1,716 irreducible k-points) on 4 vCPUs (Intel Xeon), summing to 35 s.", "Together these used 46 vCPU-minutes."]}}